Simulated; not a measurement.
{"material": "amorphous P₁₄Se₈₆", "family": "infrared chalcogenide glasses", "design": {"base": "Se", "second": "P", "second_percent": 14, "third": null, "third_percent": 0, "fourth": null, "fourth_percent": 0}, "nominal_atomic_percent": {"P": 14.0, "Se": 86.0}, "method": "One cell of this glass, which learned potentials quenched from the melt and DFT then relaxed. One cell's values scatter about the glass's. The melts were cooled under a load, which was chosen to bring six trial glasses near their measured densities. So fast a quench leaves more disorder than a real glass has, and the composition may really crystallise or unmix. VASP then calculated the cells in r²SCAN+rVV10 at one k-point, without spin. A learned potential proposes how the ions follow a strain or a field, and directions in which it slides are pinned. That can leave one cell's modulus a fifth too high. The moduli are Voigt's averages, an upper bound. Neighbours are counted within 0.4 Å of the sum of their covalent radii but not across four-membered rings, and their means are over the atoms. The mean bond length averages each kind of bond's median. The formation energy is from the elements' crystals and molecules, with no correction. The electrons' responses are plain r²SCAN's. The spectrum is of independent electrons on a finer mesh, with the empty bands raised by HSE06's shift. Tauc's line is fitted where α is 100,000 to 400,000 per cm. The index is at 1550 nm, from that spectrum alone. The index leaves out the defects' absorption, below the Tauc gap or under 0.25 eV in r²SCAN. A nearly gapless cell's index can be a fifth from the others'.", "check_against_measurements": {"summary": "Against measurements on chalcogenide films and glasses, this method's mean error, and its root-mean-square error in a change, were: density 3% low and 4% (32 cases, and 1 with no value); Young's modulus 14% low and 20% (32 cases); index 7% high and 11% (18 cases); dielectric constant κ 4% high and 24% (8 cases, and 2 with no value); Tauc gap 22% low and 29% (27 cases). Over amorphous materials of all sorts, they were 1% high and 2% for 50 bond lengths, and 1% high and 13% for 53 coordination numbers. Between like materials the Tauc gap did no better than predicting no change. There were too few cases to judge dielectric constant κ. No formation energy or thermal conductivity was compared.", "properties": {"density": {"bar": "met", "least_change_taken_as_resolved": "10%"}, "Young's modulus": {"bar": "missed, with an error in a change of 20%, against a bar of 13% and 44% for predicting no change", "least_change_taken_as_resolved": "22%"}, "refractive index": {"bar": "missed, with an error in a change of 11%, against a bar of 3.5% and 22% for predicting no change", "least_change_taken_as_resolved": "13%"}, "mean bond length": {"bar": "missed, with an error in a change of 2.7% among films, against a bar of 2% and 22% for predicting no change", "least_change_taken_as_resolved": "4%"}, "mean coordination number": {"bar": "missed, with an error in a change of 13% (15% among films), against a bar of 10% and 69% for predicting no change", "least_change_taken_as_resolved": "17%"}}, "failed": {"Tauc gap, between like materials": "an error in a change of 29%, against a bar of 9% and 24% for predicting no change"}}, "atoms_in_the_cell": {"P": 14, "Se": 86}, "density_g_per_cm3": 4.077, "youngs_modulus_gpa": 15.145, "mean_coordination": 2.14, "mean_bond_length_angstrom": 2.329, "formation_energy_ev_per_atom": 0.077, "static_dielectric_constant": 9.265, "refractive_index": 2.759, "tauc_gap_ev": 1.358, "bulk_modulus_gpa": 12.165, "shear_modulus_gpa": 5.859, "electronic_dielectric_constant": 7.455, "hse06_gap_between_levels_at_gamma_ev": 1.379, "failures": [], "structure_from_the_learned_potential": {"cubic_cell_side_angstrom": 14.425, "positions_angstrom": {"P": [[12.355, 4.29, 7.471], [3.584, 11.685, 9.125], [12.173, 7.918, 1.932], [5.606, 0.291, 0.651], [6.389, 6.46, 0.418], [0.477, 4.754, 0.377], [7.158, 2.918, 9.161], [3.245, 8.922, 10.745], [3.164, 1.101, 12.812], [14.296, 12.199, 1.119], [9.921, 7.723, 4.05], [0.695, 1.002, 1.053], [5.949, 4.127, 11.923], [9.142, 5.766, 6.832]], "Se": [[6.738, 10.985, 5.862], [5.849, 14.269, 8.246], [14.098, 13.708, 6.107], [12.089, 2.709, 10.592], [3.179, 2.878, 5.314], [2.487, 11.799, 5.335], [14.359, 7.276, 2.599], [8.058, 3.943, 11.021], [6.695, 9.759, 1.484], [11.755, 0.604, 11.491], [7.399, 9.237, 10.559], [3.956, 3.123, 7.541], [3.598, 10.312, 3.886], [11.549, 4.836, 13.725], [11.185, 13.34, 7.961], [12.986, 2.256, 8.431], [2.558, 2.211, 1.771], [12.321, 12.532, 2.179], [0.029, 8.362, 6.314], [1.63, 9.923, 14.26], [10.28, 1.269, 2.683], [0.286, 10.854, 8.829], [6.428, 7.194, 9.791], [10.107, 11.606, 5.95], [14.204, 4.939, 2.544], [3.189, 0.569, 5.021], [3.642, 9.47, 8.551], [13.485, 3.581, 13.523], [0.758, 10.328, 2.066], [10.829, 6.206, 2.482], [4.283, 13.656, 13.511], [9.448, 0.301, 10.841], [0.053, 11.659, 5.116], [11.61, 13.717, 0.239], [13.126, 9.207, 8.032], [8.951, 13.852, 3.348], [13.093, 5.9, 8.881], [12.066, 8.812, 0.035], [10.781, 7.16, 6.136], [11.172, 9.38, 10.968], [7.432, 7.273, 6.454], [4.351, 6.025, 4.845], [3.079, 11.146, 11.311], [9.594, 13.933, 5.685], [14.169, 0.956, 4.33], [1.022, 6.369, 7.043], [5.574, 5.839, 6.826], [9.472, 9.158, 9.453], [6.399, 4.244, 14.141], [11.494, 9.327, 3.597], [5.431, 0.106, 4.297], [1.514, 13.508, 2.001], [8.552, 10.722, 4.338], [13.973, 4.458, 5.892], [12.56, 2.493, 4.815], [2.203, 3.518, 9.044], [13.559, 12.499, 9.97], [10.929, 5.862, 9.995], [5.877, 12.074, 9.009], [3.097, 0.274, 10.669], [11.582, 12.02, 13.025], [7.686, 13.872, 0.115], [1.051, 8.187, 10.735], [1.317, 1.403, 9.611], [1.375, 6.154, 11.813], [11.524, 6.935, 11.949], [9.641, 12.751, 9.579], [8.646, 1.436, 13.835], [8.384, 7.004, 13.915], [0.934, 0.708, 13.249], [5.231, 9.333, 5.267], [9.031, 2.157, 8.094], [9.344, 4.301, 5.073], [5.11, 13.263, 2.366], [7.224, 5.831, 2.482], [8.774, 2.591, 1.483], [3.611, 8.716, 14.382], [0.786, 6.845, 14.07], [5.452, 4.579, 3.361], [5.137, 6.266, 11.475], [2.575, 3.977, 0.229], [8.736, 9.141, 0.555], [13.802, 11.86, 12.278], [8.082, 2.526, 5.957], [6.457, 1.003, 10.243], [5.341, 10.304, 14.06]]}}, "structure_relaxed_by_dft": {"cubic_cell_side_angstrom": 14.33, "positions_angstrom": {"P": [[12.288, 4.219, 7.142], [3.91, 11.362, 9.131], [12.041, 7.948, 1.966], [5.937, 0.573, 0.309], [6.139, 6.165, 0.307], [0.361, 4.638, 0.362], [7.096, 2.573, 9.184], [3.233, 8.667, 10.841], [3.342, 0.898, 12.543], [0.061, 12.245, 1.285], [9.727, 7.89, 4.026], [0.96, 0.912, 0.884], [5.7, 3.611, 11.859], [8.617, 6.157, 6.801]], "Se": [[5.991, 12.011, 5.319], [6.422, 13.626, 8.202], [0.036, 0.227, 5.77], [12.984, 2.881, 10.415], [3.019, 2.734, 5.272], [1.778, 11.467, 5.78], [14.248, 7.3, 2.549], [7.86, 3.615, 11.106], [6.578, 9.27, 1.538], [12.369, 0.834, 11.369], [7.001, 8.688, 10.79], [3.869, 3.194, 7.446], [3.068, 10.271, 4.051], [11.338, 4.625, 13.798], [11.564, 12.787, 8.007], [12.718, 2.185, 8.15], [2.753, 2.18, 1.542], [12.356, 12.681, 2.183], [0.388, 8.426, 6.346], [1.571, 9.952, 0.069], [10.534, 1.247, 2.726], [0.481, 10.649, 8.973], [6.355, 6.626, 9.74], [9.609, 11.138, 5.896], [14.103, 4.969, 2.539], [3.81, 0.573, 4.908], [3.739, 9.121, 8.641], [13.209, 3.266, 13.687], [0.602, 10.288, 2.303], [10.714, 6.263, 2.662], [4.737, 13.553, 13.227], [10.046, 0.649, 10.709], [13.975, 12.238, 5.313], [11.834, 13.743, 0.113], [13.124, 9.429, 7.694], [9.22, 13.823, 3.292], [12.612, 5.763, 8.771], [11.874, 8.667, 0.0], [10.399, 7.445, 6.198], [10.772, 9.154, 10.92], [7.045, 7.74, 6.241], [4.091, 6.263, 4.532], [3.134, 10.929, 11.293], [10.513, 13.363, 5.926], [13.741, 1.721, 4.102], [1.049, 6.343, 7.254], [5.103, 6.439, 6.632], [8.958, 9.029, 9.51], [5.98, 3.925, 14.091], [11.338, 9.459, 3.529], [5.986, 0.724, 3.881], [1.692, 13.531, 2.239], [7.934, 11.123, 4.285], [14.21, 4.763, 5.971], [11.603, 2.484, 4.681], [2.065, 3.094, 8.906], [13.818, 12.281, 10.245], [10.46, 5.601, 9.854], [6.23, 11.513, 9.198], [3.482, 0.056, 10.393], [11.296, 12.0, 12.985], [8.033, 0.018, 13.971], [0.989, 8.012, 10.646], [1.584, 0.811, 9.268], [1.142, 5.871, 11.604], [11.142, 6.719, 11.752], [10.003, 12.827, 9.718], [9.199, 2.13, 14.075], [8.21, 6.524, 13.794], [1.228, 0.197, 13.041], [4.72, 10.07, 5.712], [8.967, 2.25, 7.892], [8.88, 4.673, 5.071], [5.578, 13.552, 2.121], [6.978, 5.587, 2.372], [8.908, 2.859, 1.925], [3.378, 8.531, 14.268], [0.49, 6.674, 13.794], [5.188, 4.494, 3.452], [4.79, 5.657, 11.121], [2.506, 3.991, 0.062], [8.542, 8.749, 0.44], [13.336, 11.097, 12.296], [7.755, 2.793, 5.932], [6.95, 0.542, 10.203], [5.155, 10.099, 14.174]]}}, "run_times": ["melt and quench on a learned NEP in LAMMPS, and an anneal on PET-MAD-S 1.6, 6 runs (100 atoms): 734 to 847 s each on 4 vCPUs (AMD EPYC, Intel Xeon).", "r²SCAN+rVV10 relaxation in VASP, 6 runs (100 atoms): 863 to 2,503 s each on 16 vCPUs (AMD EPYC, Intel Xeon).", "r²SCAN response to a field in VASP, 3 runs (100 atoms): 1,433 to 3,371 s each on 16 vCPUs (AMD EPYC, Intel Xeon).", "r²SCAN+rVV10 force constants in VASP, 3 runs (100 atoms): 424 to 480 s each on 16 vCPUs (AMD EPYC, Intel Xeon).", "r²SCAN+rVV10 elastic constants in VASP, 5 runs (100 atoms): 728 to 1,172 s each on 16 vCPUs (AMD EPYC).", "HSE06 levels in VASP, 4 runs (100 atoms): 138 to 292 s each on 16 vCPUs (AMD EPYC, Intel Xeon).", "r²SCAN optical spectrum in VASP, 4 runs (100 atoms): 401 to 782 s each on 16 vCPUs (AMD EPYC, Intel Xeon).", "r²SCAN response to a field in VASP, with no result: 135 s on 16 vCPUs (AMD EPYC).", "r²SCAN+rVV10 elastic constants in VASP, with no result: 246 s on 16 vCPUs (AMD EPYC)."]}